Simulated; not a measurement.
{"formula": "WSb2O6", "space_group": "P-1", "property": "point defect", "of": {"defect": "C on O's site", "site": ["O", "2i", 0.0246, 0.7439, 0.9432]}, "method": {"name": "r²SCAN supercell at one k-point, searched from several starting structures in PBEsol, relaxed in VASP, given its energies by single points in our DFT code, corrected for its size, and set against HSE06's band edges", "program": "VASP 6.6.1 for the supercells' structures, with our DFT code for their energies, our DFT code for the band edges and the permittivity, and pydefect 0.10.1 for the correction", "known_error": "Twenty-four acceptors' levels were 0.26 eV from measured ones on average, and mostly too deep; formation energies were 0.5 eV off for Schottky and Frenkel pairs, nearly all in halides, and a like calculation of neutral oxygen vacancies was 0.8 eV off. All those tests but the oxygen vacancies' had VASP's energies for the supercells, and not our DFT code's. The cells weren't relaxed again in our DFT code, which would usually change the energies only slightly."}, "notes": ["No charge more positive than +4 was calculated, though it may reach one, so a level may be missing, and the formation energy too high. Only the nearest neighbours are listed, so longer bonds may be left out. In such a compound of W, HSE06's gap may be too wide as well as too narrow, and the levels' depths err with it. The edges' error also passes into the formation energies of charged states, and of those with a shallow or localised carrier.", "The remaining notes are on the crystal's structure and ground state.", "The gap in r²SCAN is typically 20 to 30% too narrow, by our tests."], "caution": "Some of these results are doubtful; see the notes after them.", "structure": {"cell": {"a": 7.471, "b": 7.501, "c": 10.252, "alpha": 70.81, "beta": 71.17, "gamma": 83.31}, "sites": [["W", "2i", 0.2277, 0.2714, 0.0107], ["W", "2i", 0.2681, 0.7734, -0.0002], ["Sb", "2i", 0.0683, 0.1255, 0.671], ["Sb", "2i", 0.1279, 0.5683, 0.6682], ["Sb", "2i", 0.3787, 0.9235, 0.3335], ["Sb", "2i", 0.425, 0.374, 0.3319], ["O", "2i", 0.0246, 0.7439, 0.9432], ["O", "2i", 0.0895, 0.7337, 0.1866], ["O", "2i", 0.1241, 0.8023, 0.434], ["O", "2i", 0.1942, 0.3774, 0.5635], ["O", "2i", 0.2424, 0.0895, 0.1852], ["O", "2i", 0.2504, 0.4747, 0.0599], ["O", "2i", 0.2453, 0.0253, 0.9435], ["O", "2i", 0.2659, 0.4031, 0.813], ["O", "2i", 0.3079, 0.1173, 0.4354], ["O", "2i", 0.3833, 0.69, 0.5626], ["O", "2i", 0.4011, 0.7576, 0.8147], ["O", "2i", 0.4749, 0.7541, 0.0577]], "relaxed_in": "r²SCAN", "starting_structure": "a calculated one from the Materials Cloud three-dimensional crystals database, as copied in the data set Massive Atomic Diversity"}, "values": {"host_band_gap_eV": 2.44, "stable_charges": null, "transition_levels": [{"charges": "+4/0", "above_valence_band_eV": null, "below_conduction_band_eV": null}, {"charges": "0/-2", "above_valence_band_eV": null, "below_conduction_band_eV": null}], "formation_energy_with_fermi_level_at_valence_band_top_eV": {"+4": -3.32, "+2": null, "0": null, "-1": 6.76, "-2": 8.14}, "formation_energy_with_fermi_level_in_mid_gap_eV": null, "growth_for_these_energies": {"favours_the_defect": "most", "chemical_potentials_from_elements_at_0_K_eV": {"C": 0.0, "O": -2.41}, "in_equilibrium_with": ["elemental C", "elemental Sb", "solid WO₃ from the Materials Project"]}}, "ground_state": {"method": "r²SCAN", "program": "our DFT code", "energy_above_hull_meV_per_atom": 0, "magnetic_order": "none"}, "notes_on_the_results": {"notes": ["Charges from +4 to −2 were calculated, in a supercell of 72 atoms whose images lie 10.0 Å apart. There, at one mean-value k-point, away from Γ, VASP relaxed 29 defect structures with PBEsol, and then, with r²SCAN, the best at each charge that the defect held. A relaxation stops, often at its first step in the second functional, once it is predicted to gain under 4 meV more in the first or 8 meV in the second, and that gain is counted. One that runs out of steps may have up to 50 meV left. The size correction (after Kumagai and Oba) uses a static permittivity of 19 to 76 by axis. Of three sites it is on the one that is lowest at a charge of −2, by 0.27 and 0.27 eV in PBEsol. Its other charges were started only there, and on another site its levels may differ. Of the twelve sites that O has, only three were calculated.", "Aligned by the mean electrostatic potential, HSE06's valence-band top lies 0.42 eV below r²SCAN's, and its conduction-band bottom 0.30 eV above r²SCAN's, whose gap is 1.72 eV with the supercell's settings. These values leave out spin–orbit coupling, which narrows the ground state's gap by 0.02 eV. Unless it is said below, a deep level stays put while those edges move, so its depth changes by that edge's shift.", "The formation energies and levels are from single points in our DFT code with r²SCAN, at the same k-point, on the structures that VASP relaxed: the perfect cell's and the defect's at charges of +4, +3, +2, +1, 0, −1 and −2, and also as the trapped electron distorts it. The elements' energies are our DFT code's too, as the chemical potentials are. The structures, the spins, the orbitals that decide which states count and the relaxation that follows a capture are VASP's. So are r²SCAN's own gap and band edges above.", "The level (0/−2) isn't given: a further electron may well be held like the one before it, but this method can't show how deeply. The charge of −2 may not be stable at all, since the state at a charge of 0 may lie lower.", "At a charge of −2, it has 2 W at 1.85 to 1.91 Å, where O had 2 W at 1.80 to 2.14 Å. At a charge of +4, it has 2 O at 1.28 Å, where O had 2 W at 1.80 to 2.14 Å (of which 2 W are now 2.12 to 2.93 Å away), and lies 1.6 Å off the site, and one O atom has moved 1.0 Å towards the defect's site.", "At a charge of +2 it or the atoms near it can rearrange, but the best such structure that was found didn't come out stable: it has 1 O at 1.27 Å and 1 W at 2.11 Å, where O had 2 W at 1.80 to 2.14 Å (of which 1 W is now 2.23 Å away), and lies 0.9 Å off the site.", "A state at a charge of 0 isn't counted, since this method can't put a further, loosely held electron on the same footing as the trapped first one.", "There is only a bound on the energy at a charge of 0, so the levels on either side aren't settled, and nor is the energy in mid-gap.", "With the Fermi level at the valence-band top, the formation energy is 2.42 eV at a charge of +1. By these runs that charge is never stable.", "O₂ is taken as no richer than at 1000 K and 1 bar, and all else is at 0 K. With the Fermi level near enough to the valence-band top its energy is below zero, so it would form until it had pushed the Fermi level back.", "With two or more holes, this defect may have a lower structure than the search found, since the atoms around it can then bond or move in more ways than were tried. So the values that this is likeliest to change aren't given, and the others are for the structures that were found."]}, "run_times": {"this_property": ["Our DFT code, r²SCAN single point (36 atoms, 18 k-points): 23 s on 4 vCPUs (Intel Xeon 6975P-C).", "Our DFT code, HSE06 single point (36 atoms, 18 k-points): 93 s on 32 vCPUs (AMD EPYC).", "Our DFT code, r²SCAN single point with band energies (36 atoms, 45 k-points, bands at 4 k-points): 56 s on 4 vCPUs (Intel Xeon 6975P-C).", "Our DFT code, r²SCAN DFPT Γ-point phonons, permittivity and Born charges with their ground state (36 atoms, 40 k-points, further k-points of its own for the field's response): 6.6 min on 16 vCPUs (AMD EPYC).", "Our DFT code, r²SCAN DFPT Γ-point phonons with their ground state (36 atoms, 140 k-points): 23 min on 16 vCPUs (AMD EPYC).", "pydefect, finite-size charge corrections, 36 runs: 1 to 4 s each on 4 vCPUs, summing to 61 s.", "Our DFT code, r²SCAN single point, 9 runs (72 atoms, 1 k-point): from 19 s (charged cell) to 62 s (spin-polarised, charged cell) on 4 vCPUs (Intel Xeon), summing to 5.7 min.", "Our DFT code, r²SCAN single point with band energies (36 atoms, 45 k-points, bands at 12 k-points): 3.3 min on 4 vCPUs (Intel Xeon).", "Its runs, timed or not, include those on the perfect crystal, and any on an element, but not those behind its hull of competing phases."]}}